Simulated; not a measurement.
{"formula": "AgInAl4Te8", "space_group": "C2", "property": "dielectric response", "method": {"name": "r²SCAN perturbation theory for the field, and r²SCAN+rVV10 finite displacements for the vibrations, at 0 K", "program": "dft", "known_error": "In our tests against measurements, in r²SCAN, electronic permittivities over 5, in transition metals' compounds, were typically 16% too high (12 crystals), and static ones under 20 in those compounds were 13% off (10, mostly measured at room temperature)."}, "notes": ["In our tests on crystals that have gaps under 1.5 eV and no Pb or Bi, the electronic permittivity was up to 40% off.", "The indices and the reflectance, at normal incidence, hold well below the gap and above the vibrations, and the polarisability is by Clausius and Mossotti's relation. A single permittivity is a mean over directions, and the single index and the reflectance follow from the mean electronic permittivity. The principal indices are listed lowest first, and the birefringence is their spread.", "Tensors have x along a and y in the plane of a and b, and a Born tensor is that of the atom at its site's listed position, with a row for each direction of the field. An element's sites are numbered in the structure's order.", "The listed frequencies are harmonic, at Γ and transverse, with each degenerate set given once. Stability away from Γ wasn't calculated.", "The static permittivity is for a cell that keeps its shape, so it leaves out any part from a piezoelectric strain.", "The values leave out spin–orbit coupling.", "The remaining notes are on the crystal's structure and ground state.", "r²SCAN+rVV10 puts Cu's and Ag's filled d levels too high, so such a compound's gap is typically 0.6 to 1.1 eV too narrow, and can close.", "With spin–orbit coupling a gap in r²SCAN+rVV10 is usually too narrow, so it needn't be nearer the real one than the gap without."], "caution": "Some of these results are doubtful; see the notes after them.", "values": {"static_permittivity": 10.2, "electronic_permittivity": 7.79, "ionic_permittivity": 2.39, "refractive_index": 2.79, "principal_refractive_indices": [2.779, 2.789, 2.803], "birefringence": 0.024, "reflectance_below_the_gap": 0.223, "electronic_polarisability_Å3_per_formula_unit": 74.0, "static_permittivity_tensor": [[10.1, 0, 0], [0, 10.4, 0], [0, 0, 10.0]], "electronic_permittivity_tensor": [[7.86, 0, 0], [0, 7.78, 0], [0, 0, 7.72]], "born_charges_e": [{"site": "Ag", "mean": 0.97, "tensor": [[1.01, 0, -0.02], [0, 0.88, 0], [-0.03, 0, 1.01]]}, {"site": "In", "mean": 2.74, "tensor": [[2.89, 0, 0.39], [0, 2.44, 0], [-0.36, 0, 2.89]]}, {"site": "Al1", "mean": 2.48, "tensor": [[2.42, 0, -0.49], [0, 2.48, 0], [0.5, 0, 2.55]]}, {"site": "Al2", "mean": 2.41, "tensor": [[2.46, 0, -0.52], [0, 2.44, 0], [0.49, 0, 2.33]]}, {"site": "Al3", "mean": 2.42, "tensor": [[2.28, 0.11, 0.05], [0.03, 2.71, -0.16], [-0.03, 0.19, 2.27]]}, {"site": "Te1", "mean": -1.72, "tensor": [[-1.18, -0.65, 0.06], [-0.72, -1.72, 0.16], [-0.04, 0.18, -2.27]]}, {"site": "Te2", "mean": -1.62, "tensor": [[-1.44, -0.46, 0.37], [-0.57, -1.68, 0.15], [0.18, 0.33, -1.73]]}, {"site": "Te3", "mean": -1.7, "tensor": [[-2.16, 0.03, -0.11], [0.08, -1.71, -0.78], [-0.12, -0.65, -1.22]]}, {"site": "Te4", "mean": -1.68, "tensor": [[-1.89, -0.54, -0.04], [-0.41, -1.71, -0.5], [-0.29, -0.46, -1.44]]}], "infrared_active_frequencies_cm-1": [33, 36, 40, 45, 51, 54, 55, 56, 68, 72, 77, 83, 86, 95, 100, 101, 119, 124, 127, 130, 133, 138, 144, 149, 160, 163, 170, 245, 252, 258, 274, 300, 309, 315, 322, 333, 337, 345, 345], "permittivity_that_each_adds": [0.06, 0.02, 0.03, 0.01, 0.04, 0.01, 0.1, 0.09, 0.0, 0.02, 0.0, 0.01, 0.01, 0.04, 0.0, 0.0, 0.0, 0.03, 0.04, 0.0, 0.02, 0.01, 0.0, 0.03, 0.15, 0.15, 0.11, 0.1, 0.45, 0.1, 0.18, 0.01, 0.16, 0.1, 0.12, 0.0, 0.08, 0.0, 0.1], "other_optical_frequencies_cm-1": [], "highest_polar_longitudinal_frequency_cm-1": 354}, "structure": {"cell": {"a": 8.695, "b": 11.82, "c": 8.694, "beta": 90.23}, "sites": [["Ag", "2a", 0, 0, 0], ["In", "2b", 0, 0.5066, 0.5], ["Al", "2a", 0, 0.5156, 0], ["Al", "2b", 0, 0.9905, 0.5], ["Al", "4c", 0.2397, 0.7537, 0.2458], ["Te", "4c", 0.007, 0.3678, 0.2355], ["Te", "4c", 0.0167, 0.8642, 0.7416], ["Te", "4c", 0.2315, 0.1399, 0.4889], ["Te", "4c", 0.2447, 0.6399, 0.9903]], "relaxed_in": "r²SCAN+rVV10", "starting_structure": "a calculated one from the Materials Project"}, "ground_state": {"method": "r²SCAN+rVV10", "program": "dft", "energy_above_hull_meV_per_atom": 0, "magnetic_order": "none"}, "notes_on_the_results": {"notes": ["The least direct gap is only 0.84 eV in r²SCAN+rVV10, whose gaps are usually too narrow, so the electronic permittivity and the figures that grow with it may be too large. In our tests r²SCAN's ε∞ was 7% above measurement in GaAs, but 29% in Cu₂O, whose band edge has d states.", "Of the 2.39 that the ions add to the mean permittivity, 0.45 comes from the vibration at 252 cm⁻¹ (kinetic energy 85% Al and 15% Te). The lowest vibration that adds 0.1 or more is at 55 cm⁻¹ (68% Te and 25% In), and adds 0.10. The polar vibrations' mean frequency, weighted by what each adds and taken over inverse squares, is 121 cm⁻¹. That leaves out those under 40 cm⁻¹, which together add only 0.08.", "The lowest optical vibration's kinetic energy is 66% Te, 16% Ag and 12% In, and the highest one's 91% Al."]}, "run_times": {"this_property": ["r²SCAN+rVV10 finite-difference Γ-point phonons with their ground state (14 atoms, 63 k-points): 6.9 min on 16 vCPUs (Intel Xeon).", "r²SCAN DFPT permittivity and Born charges with their ground state (14 atoms, 63 k-points, 84-point k-mesh for the density and further k-points of its own for the field's response): 14 min on 4 vCPUs (Intel Xeon).", "Together these used 2.8 vCPU-hours."]}}